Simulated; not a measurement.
{"formula": "TiGeO4", "space_group": "P2_1/c", "property": "refractive index and optical absorption", "method": {"name": "r²SCAN by independent particles, moved to HSE06's gap, without excitons, local fields, phonons or spin–orbit coupling", "program": "dft", "known_error": "In our tests on 54 crystals with direct gaps over 1.2 eV, it missed the refractive index measured below the gap by 3% on average, while Abbe numbers were about a quarter too high, and absorption near the edge was often only half the measured."}, "notes": ["The onsets share the error of HSE06's gap. In our tests on 25 oxides of early transition metals to which it gave 2 to 4 eV, HSE06 missed the measured gap, mostly an edge of absorption, by 0.4 eV on average, and was usually too wide.", "The remaining notes are on the crystal's structure and ground state.", "The gap in r²SCAN is typically 20 to 30% too narrow, by our tests."], "values": {"refractive_index_at_long_wavelengths": 2.21, "electronic_permittivity": 4.9, "refractive_index_at_589_nm": 2.29, "refractive_index_at_589_nm_by_polarisation": {"at 31° from a": 2.23, "along b": 2.23, "at 55° from c": 2.4}, "birefringence_at_long_wavelengths": 0.164, "birefringence_at_589_nm": 0.174, "abbe_number": 22, "onset_of_direct_absorption_at_1_per_μm_eV": 3.9, "onset_above_band_gap_eV": 0.67, "onset_of_direct_absorption_at_10_per_μm_eV": 4.55, "direct_absorption_at_589_nm_per_μm": 0, "efficiency_of_an_ideal_solar_cell_0.5_μm_thick_by_direct_absorption_percent": 0.3}, "structure": {"cell": {"a": 5.373, "b": 4.492, "c": 5.347, "beta": 113.47}, "sites": [["Ti", "2a", 0, 0, 0], ["Ge", "2d", 0.5, 0, 0.5], ["O", "4e", 0.1603, 0.1864, 0.3554], ["O", "4e", 0.3534, 0.7023, 0.6571]], "relaxed_in": "r²SCAN", "starting_structure": "a calculated one from the Alexandria database"}, "ground_state": {"method": "r²SCAN", "program": "dft", "energy_above_hull_meV_per_atom": 46, "magnetic_order": "none"}, "notes_on_the_results": {"notes": ["Every transition is moved up by 1.27 eV, which makes the least direct gap 3.22 eV, as in HSE06. That is also its band gap.", "The transition across r²SCAN's least direct gap, at Γ, is forbidden or nearly so: its Kane energy 2|p|²/m is under 0.01 eV. The first transition at that point whose mean Kane energy is 1 eV or more lies 1.49 eV higher.", "Direct absorption that is under 1 per μm, but can still matter in a thick piece, begins at the least direct gap of 3.22 eV.", "Some polarisation reaches 1 per μm at 3.76 eV, and at 4.16 eV all of them do, a spread of 0.39 eV. The first polarisation lies perpendicular to the ab plane and the last at 9° from a, 83° apart.", "Up to 10 eV, the mean ε₂, smoothed, has peaks of 8.1 at 5.5 eV and 5.9 at 9.0 eV."]}, "run_times": {"this_property": ["HSE06 single point with band energies (12 atoms, 90 k-points, bands at 3 k-points): 17 s on 16 vCPUs (AMD EPYC).", "r²SCAN single point with independent-particle optics, 2 runs (12 atoms, 150 k-points): 11 s (1 k-point for the optics, 27 empty bands) and 2.4 min (40 empty bands) on 4 vCPUs (AMD EPYC).", "Together these used 15 vCPU-minutes."]}}